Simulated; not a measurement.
{"formula": "Ti3Fe8Ga", "space_group": "R3m", "property": "magnetic ground state among collinear orders", "method": {"name": "r²SCAN", "program": "dft", "known_error": "On metals of V to Ni other than oxides and halides in our tests, it told rightly whether a magnet has a net moment or is an antiferromagnet in 82 of 96, made strong magnets' net moments 14% too large on average, and gave moments to 13 of 22 that have no magnetic order. Its competing phases and elements may have used any of our builds. Put on one zero, their energies agreed within 0.13 meV per atom in nine of ten, but about one magnetic run in fifty ended in another state."}, "notes": ["The moments are spins alone, and a site's is that within a sphere whose radius is about 0.4 of its atom's shortest bond.", "A label such as Ti1 counts that element's sites, in the structure's order.", "The polarisation is averaged over about 0.1 eV.", "Moments that are too large can reverse the polarisation's sign, as they do in iron.", "r²SCAN puts the magnetic metals Cr, Fe and Co too low in energy beside many of their compounds, so one that has been made can seem unstable, most of all where that element is among its competing phases.", "In our tests r²SCAN made most magnetic metals' net moments too large, a few by over half. A weak moment can be several times too large, and even a large one may not be real."], "caution": "Some of these results are doubtful; see the notes after them.", "structure": {"cell": {"a": 4.806, "c": 23.59}, "sites": [["Ti", "3a", 0, 0, 0], ["Ti", "3a", 0, 0, 0.127], ["Ti", "3a", 0, 0, 0.5041], ["Fe", "3a", 0, 0, 0.3139], ["Fe", "3a", 0, 0, 0.8139], ["Fe", "9b", 0.1667, 0.8333, 0.3974], ["Fe", "9b", 0.1673, 0.8327, 0.8975], ["Ga", "3a", 0, 0, 0.6273]], "relaxed_in": "r²SCAN", "starting_structure": "a guess, made by putting other elements into a known structure and scaling its cell"}, "values": {"magnetic_order": "ferrimagnetic", "kind_of_order_is_decided_in_this_method": true, "net_moment_μB_per_formula_unit": 14.44, "magnetisation_T": 1.07, "site_moments_μB": {"Ti1": -1.19, "Ti2": -1.09, "Ti3": -1.03, "Fe1": 2.43, "Fe2": 2.52, "Fe3": 2.49, "Fe4": 2.44, "Ga": -0.09}, "spin_polarisation_at_fermi_level_percent": 0, "list_of_orders": [{"order": "the ground state's order (spins opposed in none of the Fe1–Fe4 pairs at 2.40 Å, none of the Fe2–Fe3 pairs at 2.40 Å, none of the Fe1–Fe3 pairs at 2.41 Å, none of the Fe2–Fe4 pairs at 2.41 Å and all of the Fe4–Ti3 pairs at 2.79 Å)", "energy_meV_per_magnetic_atom": 0}, {"order": "spins opposed in all of the Fe1–Fe4 pairs at 2.40 Å, none of the Fe2–Fe3 pairs at 2.40 Å, none of the Fe1–Fe3 pairs at 2.41 Å, none of the Fe2–Fe4 pairs at 2.41 Å and all of the Fe4–Ti3 pairs at 2.79 Å (0.6 to 1.1 μB on Ti)", "energy_meV_per_magnetic_atom": 57}, {"order": "spins opposed in none of the Fe1–Fe4 pairs at 2.40 Å, none of the Fe2–Fe3 pairs at 2.40 Å, all of the Fe1–Fe3 pairs at 2.41 Å, none of the Fe2–Fe4 pairs at 2.41 Å and all of the Fe4–Ti3 pairs at 2.79 Å (1.0 μB on only 2/3 of the Ti)", "energy_meV_per_magnetic_atom": 85}]}, "ground_state": {"method": "r²SCAN", "program": "dft", "energy_above_hull_meV_per_atom": 32}, "notes_on_the_results": {"notes": ["By their coarse meshes of k-points, the list's energies can be several meV off.", "This is the lowest state found from 64 collinear starts. The list's distances and energies, per Fe, are from rougher runs with fewer k-points, on the structure relaxed from parallel spins. Some spins of a parallel start turned over by themselves, so there is no relaxed parallel state to compare with. The list leaves out further states, from +100 up."]}}